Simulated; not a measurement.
{"formula": "RbAg3Cd(CN)6", "space_group": "P312", "property": "electric field gradients and quadrupole couplings", "method": {"name": "r²SCAN", "program": "dft", "known_error": "In our tests on 74 crystals, 83 quadrupole couplings of various elements lay typically 10% from the measured ones, and within 25% four times in five, though small ones can be far off."}, "notes": ["The gradients are for atoms at rest. Vzz is the tensor's principal value of largest size. A coupling is the size of eQVzz/h, for the isotope's tabulated quadrupole moment Q (Stone, IAEA, INDC(NDS)-0833, 2021).", "The remaining notes are on the crystal's structure and ground state.", "The gap in r²SCAN is typically 20 to 30% too narrow, by our tests."], "structure": {"cell": {"a": 7.054, "c": 8.305}, "sites": [["Rb", "1a", 0, 0, 0], ["Ag", "3k", 0.8179, 0.1821, 0.5], ["Cd", "1c", "1/3", "2/3", 0], ["C", "6l", 0.3496, 0.0219, 0.7085], ["N", "6l", 0.0708, 0.4073, 0.8271]], "relaxed_in": "r²SCAN", "starting_structure": "a calculated one from the Materials Project"}, "values": {"sites": {"Rb": {"Vzz_1e21_V_per_m2": 1.49, "asymmetry": 0.0, "isotope": "87Rb", "quadrupole_coupling_size_MHz": 4.82, "highest_NQR_line_MHz": 2.41}, "Ag": {"Vzz_1e21_V_per_m2": -33.5, "asymmetry": 0.04}, "Cd": {"Vzz_1e21_V_per_m2": -1.81, "asymmetry": 0.0}, "C": {"Vzz_1e21_V_per_m2": -6.18, "asymmetry": 0.04}, "N": {"Vzz_1e21_V_per_m2": -6.84, "asymmetry": 0.03, "Vzz_axis": "towards a neighbouring C", "isotope": "14N", "quadrupole_coupling_size_MHz": 3.38, "highest_NQR_line_MHz": 2.56}}}, "ground_state": {"method": "r²SCAN", "program": "dft", "energy_above_hull_meV_per_atom": 313, "magnetic_order": "none"}, "notes_on_the_results": {"notes": ["Among the atoms of N, Vzz lies along 6 different directions.", "By Löwdin's projections, N's p orbital along the axis of Vzz holds 1.50 electrons, and the two across it 1.20 each on average. These counts move charge from anions to cations, so they compare only between sites with like neighbours, and to about 0.03 electron. In our tests such counts followed large changes of a gradient, but not always those of about 10%."]}, "run_times": {"this_property": ["r²SCAN single point with electric field gradients (17 atoms, 150 k-points): 25 s on 4 vCPUs (AMD EPYC).", "r²SCAN single point (17 atoms, 150 k-points): 38 s on 4 vCPUs (AMD EPYC).", "Together these used 4.2 vCPU-minutes."]}}